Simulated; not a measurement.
{"formula": "Sr5Pd4", "space_group": "C2/m", "property": "relaxed structure and formation energy", "method": {"name": "r²SCAN", "program": "dft", "known_error": "On alloys and other crystals with few anions or none in our tests, it missed measured formation enthalpies by 0.05 eV per atom and volumes by 1.5% on average. Its competing phases and elements may have used any of our builds. Put on one zero, their energies agreed within 0.13 meV per atom in nine of ten, but about one magnetic run in fifty ended in another state."}, "notes": ["A learned potential took the relaxation's first steps, and DFT finished it. No distortion of lower symmetry was looked for, except any that an order of spins or orbitals brings, so the crystal may be unstable against one.", "The hull is built from a list of measured and predicted phases of these elements, in the same method. Most of those were relaxed by a learned potential and then loosely by DFT, which in a few left the potential's cell as it was.", "In our tests the cohesive energies of 22 transition metals missed by 0.4 eV per atom on average, and a compound carries its elements' errors in proportion.", "The states at the Fermi level are averaged over about 0.1 eV.", "A label such as Sr1 counts that element's sites, in the structure's order."], "caution": "Some of these results are doubtful; see the notes after them.", "structure": {"cell": {"a": 11.49, "b": 4.205, "c": 11.646, "beta": 105.48}, "sites": [["Sr", "2a", 0, 0, 0], ["Sr", "4i", 0.1121, 0, 0.401], ["Sr", "4i", 0.2152, 0, 0.7941], ["Pd", "4i", 0.4013, 0, 0.3975], ["Pd", "4i", 0.4953, 0, 0.199]], "relaxed_in": "r²SCAN", "before_relaxation": {"source": "a calculated one from the Alexandria database", "space_group": "C2/m", "cell": {"a": 11.548, "b": 4.254, "c": 11.658, "beta": 106.24}, "sites": [["Sr", "2a", 0, 0, 0], ["Sr", "4i", 0.1111, 0, 0.3999], ["Sr", "4i", 0.2189, 0, 0.7969], ["Pd", "4i", 0.3992, 0, 0.3964], ["Pd", "4i", 0.4898, 0, 0.1947]]}}, "values": {"formation_energy_eV_per_atom": -0.546, "energy_above_hull_meV_per_atom": 22, "cohesive_energy_eV_per_atom": 3.37, "band_gap_eV": 0.0, "states_at_fermi_level_per_eV_per_atom": 0.33, "unenhanced_sommerfeld_coefficient_mJ_per_K2_per_mol_of_atoms": 0.77, "density_g_per_cm3": 5.29, "volume_Å3_per_atom": 30.13, "magnetic_order": "ferromagnetic", "kind_of_order_is_decided_in_this_method": false, "net_moment_μB_per_formula_unit": 0.31, "dimensions_of_bonding": 3, "is_polar": false, "nearest_neighbours_Å": {"Pd–Pd": 2.8, "Sr–Pd": 3.1}, "neighbours": {"Sr1": "4 Pd at 3.14 Å and 2 Sr at 3.88 Å", "Sr2": "7 Pd at 3.17 to 3.33 Å and 6 Sr (1 at 3.84, 1 at 3.89 and 4 at 3.99 Å)", "Sr3": "5 Pd (2 at 3.10, 2 at 3.22 and 1 at 3.30 Å) and 8 Sr at 3.84 to 4.20 Å", "Pd1": "2 Pd at 2.80 and 2.82 Å and 7 Sr at 3.10 to 3.33 Å", "Pd2": "1 Pd at 2.80 Å and 7 Sr at 3.14 to 3.30 Å"}, "lowest_mixture_of_other_formulas": [{"formula": "Sr3Pd2", "space_group": "R-3", "share_of_atoms": 0.556, "formation_energy_eV_per_atom": -0.538, "structure_is_by_analogy": true}, {"formula": "SrPd", "space_group": "Cmcm", "share_of_atoms": 0.444, "formation_energy_eV_per_atom": -0.606, "structure_is_from": "the Materials Project"}], "energy_above_that_mixture_meV_per_atom": 22}, "notes_on_the_results": {"notes": ["The formation energy is relative to fcc Sr (ferromagnetic in r²SCAN, unlike the real metal; the moments lower that metal by about 8 meV per Sr atom) and fcc Pd (ferromagnetic in r²SCAN, unlike the real metal; the moments lower that metal by about 10 meV per Pd atom).", "Another structure of this formula, one built by analogy with a form of Sr₅Pt₄, in space group Pnma, lies 17 meV per atom below the crystal. That structure has a formation energy of −0.564 eV per atom and 28.8 Å³ per atom, and is listed with 36 atoms in its primitive cell. On its own mesh of k-points, that structure's gap is zero in r²SCAN.", "The magnetic order is undecided, since no order with opposed spins was tried. DFT often gives a metal weak moments that the real one lacks, so this one's may not be real."]}, "run_times": {"relaxation_and_ground_state": ["The learned potential PET-MAD, first guess at the structure, which DFT may not use (9 atoms): 8 s on 4 vCPUs (Intel Xeon).", "r²SCAN single point, 2 runs (9 atoms): 8 s (120 k-points, light settings) and 19 s (36 k-points, spin-polarised) on 4 vCPUs (Intel Xeon).", "r²SCAN single point, 3 runs (9 atoms, spin-polarised): from 9 s (120 k-points, light settings) to 14 s (384 k-points) on 16 vCPUs, summing to 33 s.", "r²SCAN relaxation (9 atoms, 160 k-points, spin-polarised, 5 steps): 14 s on 16 vCPUs (AMD EPYC).", "r²SCAN single point with band energies (9 atoms, 384 k-points, bands at 229 k-points, spin-polarised): 38 s on 16 vCPUs (Intel Xeon).", "Together these used 25 vCPU-minutes."]}}